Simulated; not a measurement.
{"formula": "La3Ga5SiO14", "space_group": "P3", "property": "Bader charges", "method": {"name": "r²SCAN, with Bader's analysis of the density", "program": "our DFT code", "known_error": "In our tests on over 100 crystals, our DFT code's and VASP's mean charges of an element differed by 0.01 e in the median, and by about 0.3 e at most, in perchlorates, where our DFT code's match a calculation with all the electrons."}, "notes": ["Sites are numbered by element in the order of the structure's list, and are given only where an element's atoms differ by 0.05 e or more.", "A Bader charge is not an oxidation state: in a salt it's usually smaller, and in an alloy it also counts how the atoms share the space.", "Our own script averages the atoms' charges, and gives any maximum of the density on a bond between two like atoms of a non-metal or metalloid to those atoms.", "The remaining notes are on the crystal's structure and ground state.", "The gap in r²SCAN is typically 20 to 30% too narrow, by our tests."], "structure": {"cell": {"a": 8.182, "c": 5.086}, "sites": [["La", "3d", 0.329, 0.0819, 0], ["Ga", "1a", 0, 0, 0.4862], ["Ga", "1b", "1/3", "2/3", 1.0194], ["Ga", "3d", 0.098, 0.6648, 0.5038], ["Si", "1c", "2/3", "1/3", 0.5542], ["O", "1a", 0, 0, 0.8424], ["O", "1c", "2/3", "1/3", 0.2372], ["O", "3d", -0.0067, 0.7928, 0.3346], ["O", "3d", 0.121, 0.5078, 0.2707], ["O", "3d", 0.2122, 0.4378, 0.7992], ["O", "3d", 0.5137, 0.3811, 0.6917]], "relaxed_in": "r²SCAN", "starting_structure": "a calculated one from the Materials Project"}, "values": {"mean_charges_e": {"La": 2.23, "Ga": 1.96, "Si": 3.3, "O": -1.41}, "charges_of_unlike_sites_e": {"Ga1": 1.88, "Ga2": 2.01, "Ga3": 1.96, "O1": -1.36, "O2": -1.61, "O3": -1.36, "O4": -1.34, "O5": -1.34, "O6": -1.57}, "mean_basin_volumes_Å3": {"La": 18.9, "Ga": 7.9, "Si": 2.9, "O": 14.0}}, "ground_state": {"method": "r²SCAN", "program": "our DFT code", "energy_above_hull_meV_per_atom": 1, "magnetic_order": "none"}, "run_times": {"this_property": ["Our DFT code, r²SCAN single point with Bader charges (23 atoms, 162 k-points): 16 s on 16 vCPUs (AMD EPYC)."]}}